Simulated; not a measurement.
{"formula": "SrPb2O2Se", "space_group": "P2_1/m", "property": "lattice thermal conductivity", "of": {"temperature_K": 300}, "method": {"name": "the phonons' Boltzmann equation with three-phonon, four-phonon and isotope scattering, and wave-like tunnelling between branches, on forces from r²SCAN", "program": "The DFT code, phono3py 4.13 and FourPhonon 1.3, with our own scripts for the force constants", "known_error": "In our test of r²SCAN near 300 K on 44 crystals that are bonded in three dimensions, it lay typically 13% above single crystals' measured values and 50% above polycrystals', and one in ten was off by a factor of 2."}, "notes": ["The crystal is taken as perfectly ordered, and any mixing of its elements on one kind of site, as in a solid solution, would usually lower the conductivity, and greatly if their masses differ widely.", "The conductivity is a mean over directions, for the perfect lattice as it is at 0 K, whether or not that survives to this temperature.", "The force constants were fitted to the forces in 118 randomly displaced supercells, with Born charges found by perturbation theory with r²SCAN.", "The strongest bonds set the cubic forces' share, which says little of a loosely held atom.", "The carriers' medians are weighted by the heat that each mode carries, and that of the free path needn't be the product of the other two. These medians follow whichever modes still carry the heat, so more scattering can raise them.", "The carriers' speed along a direction is only its part that way, and the figures that name no direction are of the mean.", "Branches are counted from the lowest at each wavevector.", "The phonons' mesh has 729 wavevectors, and a listed mode's share of the heat is that of all its equivalent wavevectors together. The modes nearest Γ also stand for the longer waves that the mesh misses, so their shares, and those of the lowest frequencies, depend on the mesh.", "Tunnelling between branches is in the conductivity, and is left out of the shares of the heat and of the medians.", "An element's sites are numbered in the order in which the structure lists them.", "Wavevectors q are in the reciprocal axes of the conventional cell.", "The vibrations are calculated without spin–orbit coupling, which can shift them with such heavy atoms.", "The remaining notes are on the crystal's structure and ground state.", "The gap in r²SCAN is typically 20 to 30% too narrow, by our tests.", "With spin–orbit coupling a gap in r²SCAN is usually too narrow, so it needn't be nearer the real one than the gap without."], "structure": {"cell": {"a": 7.047, "b": 6.002, "c": 7.067, "beta": 109.11}, "sites": [["Sr", "2e", 0.1679, 0.25, 0.4565], ["Pb", "2e", 0.0772, 0.25, 0.9215], ["Pb", "2e", 0.6306, 0.25, 0.1487], ["O", "4f", 0.1304, 0.5039, 0.7206], ["Se", "2e", 0.6571, 0.25, 0.7298]], "relaxed_in": "r²SCAN", "starting_structure": "a calculated one from the Alexandria database"}, "values": {"conductivity_W_per_m_K": 1.3, "conductivity_by_axis_W_per_m_K": {"a": 0.81, "b": 2.1, "c": 0.9}, "principal_conductivities_W_per_m_K": [0.77, 1.0, 2.1], "isotopically_pure_conductivity_W_per_m_K": 1.3, "conductivity_in_100_nm_grains_W_per_m_K": 1.1, "conductivity_by_axis_within_one_100_nm_grain_W_per_m_K": {"a": 0.62, "b": 1.9, "c": 0.72}, "frequency_below_which_heat_is_carried_in_100_nm_grains_cm-1": {"50%": 47, "90%": 437}, "percent_of_heat_by_the_lowest_three_branches_in_100_nm_grains": 47, "lattice_thermal_diffusivity_mm2_per_s": 0.81, "isochoric_heat_capacity_MJ_per_m3_K": 1.6, "heat_carriers": {"median_free_path_nm": 7.2, "median_speed_km_per_s": 1.5, "median_lifetime_ps": 7.0, "percent_of_heat_capacity_that_carries_half_the_heat": 2.5}, "heat_carriers_along_the_best_direction": {"median_speed_km_per_s": 1.4, "median_lifetime_ps": 4.2, "percent_of_heat_capacity_that_carries_half_the_heat": 4.1}, "heat_carriers_along_the_worst_direction": {"median_speed_km_per_s": 0.84, "median_lifetime_ps": 9.6, "percent_of_heat_capacity_that_carries_half_the_heat": 0.76}, "frequency_below_which_heat_is_carried_cm-1": {"50%": 34, "90%": 415}, "percent_of_heat_by_frequency_cm-1": {"0 to 50": 60, "50 to 100": 13, "100 to 150": 4, "150 to 200": 2, "200 to 250": 1, "250 to 300": 4, "300 to 350": 3, "350 to 400": 2, "400 to 450": 4, "450 to 500": 6, "over 500": 1}, "percent_of_heat_by_branch": {"1": 15, "2": 23, "3": 19, "4": 3, "5": 1, "6": 1, "7 to 36": 38}, "modes_that_carry_the_most_heat": [{"branch": 3, "at": "q = (0, 1/9, 0)", "equivalent_wavevectors": 2, "frequency_cm-1": 21, "speed_km_per_s": 3.2, "lifetime_ps": 30, "percent_of_heat": 2.2}, {"branch": 2, "at": "q = (0, 1/9, 0)", "equivalent_wavevectors": 2, "frequency_cm-1": 11, "speed_km_per_s": 1.7, "lifetime_ps": 86, "percent_of_heat": 1.9}, {"branch": 3, "at": "q = (0, 0, 1/9)", "equivalent_wavevectors": 2, "frequency_cm-1": 14, "speed_km_per_s": 2.5, "lifetime_ps": 52, "percent_of_heat": 1.9}, {"branch": 3, "at": "q = (1/9, 1/9, 0)", "equivalent_wavevectors": 4, "frequency_cm-1": 25, "speed_km_per_s": 2.9, "lifetime_ps": 19, "percent_of_heat": 1.8}, {"branch": 3, "at": "q = (0, 1/9, 1/9)", "equivalent_wavevectors": 4, "frequency_cm-1": 25, "speed_km_per_s": 2.9, "lifetime_ps": 18, "percent_of_heat": 1.7}, {"branch": 2, "at": "q = (1/9, 0, 0)", "equivalent_wavevectors": 2, "frequency_cm-1": 9, "speed_km_per_s": 1.6, "lifetime_ps": 110, "percent_of_heat": 1.7}, {"branch": 1, "at": "q = (0, 0, 1/9)", "equivalent_wavevectors": 2, "frequency_cm-1": 8, "speed_km_per_s": 2.0, "lifetime_ps": 63, "percent_of_heat": 1.4}, {"branch": 2, "at": "q = (0, 1/9, 1/9)", "equivalent_wavevectors": 4, "frequency_cm-1": 14, "speed_km_per_s": 1.6, "lifetime_ps": 52, "percent_of_heat": 1.4}], "heat_capacity_weighted_anharmonic_linewidth_percent_of_frequency": 2.9, "cubic_forces_at_classical_thermal_displacements_percent_of_harmonic": 20, "four_phonon_percent_of_heat_carrying_phonons_scattering": 13, "tunnelling_percent_of_conductivity": 11}, "ground_state": {"method": "r²SCAN", "program": "dft", "energy_above_hull_meV_per_atom": 0, "magnetic_order": "none"}, "notes_on_the_results": {"notes": ["The direction of the lowest principal value lies 22° from a.", "The conductivity would be 15% higher without four-phonon scattering, and 2% lower in the relaxation-time approximation.", "Our own correction for the longest sound waves, which phono3py's mesh samples poorly, gives 10% of the conductivity.", "The grains' walls are taken to scatter every phonon. The conductivity in grains includes 0.14 W/(m K) of tunnelling, which was calculated again with the walls' scattering added to the modes' widths. The values by axis within one grain include tunnelling.", "Tunnelling isn't calculated again for the mean values without four-phonon scattering and with one isotope of each element, but is held at 0.14 W/(m K).", "By the fitted force constants, the lowest optical mode at Γ is 47 cm⁻¹, moving the atoms mostly along c, with 83% of its kinetic energy on Pb (81% on Pb2) and 14% on Se; and the lowest mode of the waves that double the cell, at q = (1/2, 0, 0), is 18 cm⁻¹, moving the atoms mostly along c, with 76% of its kinetic energy on Pb (41% on Pb2 and 35% on Pb1) and 12% on Sr. Under 40 cm⁻¹ the fit can be off by tens of cm⁻¹, and can hide a weak instability. A mode can be low because its atoms are heavy, so these shares needn't show which atom is held most loosely.", "A separate calculation of its harmonic spectrum, by frozen waves, found no imaginary mode at its own wavevectors."]}, "run_times": {"this_property": ["Drawing of randomly displaced supercells: 1 s on 4 vCPUs (AMD EPYC).", "r²SCAN single point, 52 runs: from 7 s (60 atoms, 4 k-points) to 26 s (60 atoms, 9 k-points) on 16 vCPUs, summing to 12 min.", "r²SCAN single point, 70 runs: from 20 s (36 atoms, 4 k-points) to 72 s (36 atoms, 2×2×2 k-mesh) on 4 vCPUs (Intel Xeon), summing to 45 min.", "r²SCAN DFPT permittivity and Born charges with their ground state (12 atoms, 60 k-points, 144-point k-mesh for the density and further k-points of its own for the field's response): 85 s on 16 vCPUs (Intel Xeon).", "phono3py and FourPhonon, phonon Boltzmann transport with three-phonon scattering and randomly sampled four-phonon processes, after a fit of force constants to given forces (12 atoms, 729 three-phonon q-points): 8.4 min on 16 vCPUs (AMD EPYC).", "Together these used 8.9 vCPU-hours."]}}